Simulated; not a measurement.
{"material": "Fm-3m LaMg₃(111) on C2/m NbAs₂(20-1)", "family": "joints between two conductors", "design": {"substrate": "NbAs2", "film": "LaMg3", "fit": 1}, "method": "One abrupt interface between two stoichiometric slabs in vacuum, at 0 K, with the film strained to the substrate. Indices are on the axes of each space group's standard setting. Each crystal was relaxed beforehand in r²SCAN+rVV10 in VASP. The learned potential PET-MAD ranked its faces and endings, and with D3 chose the arrangement, and but for magnetic metals and some other magnets set the film's thinning and inner displacements and each slab's far face, which DFT holds as they are. r²SCAN+rVV10 in our DFT code (PAW, 480 eV, dipole correction) relaxed up to 6 Å on each side of the interface, and the same atoms of each slab alone, for up to three pairs of endings. The values are those of the pair with the highest work of separation less the cost of its two cuts, which is the potential's less what the bare slabs gain in DFT.", "check_against_measurements": {"summary": "The works were compared with published values for 30 pairs. The 6 pairs of solid elements, whose values rest on estimated surface energies, were 0.27 J/m² off (root mean square), but the 24 of a metal on a carbide, nitride or boride, mostly measured as liquid drops and then raised by 28% (the median by which the solid metals' calculated surface energies exceed their liquids' measured surface tensions), were 1.3 J/m² too high on average, and their differences hardly beat predicting none (1.15 against 1.26 J/m²). The work functions of 41 faces, nearly all of elements, were 0.31 eV off, and 0.11 eV too low on average. Works between other compounds, and the distance, are unchecked. About a fifth of the library was added after this comparison: most of its magnets, ordered alloys and semimetals, every crystal of over 24 atoms, and those with Pr, Nd or a noble gas.", "properties": {"work of separation": {"bar": "missed, with an error in a change of 1.18 J/m², against a bar of 0.45 and 1.44 for predicting no change", "least_change_taken_as_resolved": "1.45 J/m²"}, "contact potential": {"bar": "missed, with an error in a change of 0.41 eV, against a bar of 0.30 and 0.82 for predicting no change", "least_change_taken_as_resolved": "0.45 eV"}}}, "warnings": ["Nothing tests how far the two crystals would react in time, or whether this interface could be grown. Other faces, endings or oxygen contents can give very different values."], "caution": "Some of these results are doubtful; see the notes after them.", "substrate": {"formula": "NbAs2", "space_group": "C2/m", "lattice_lengths_A": [9.362, 3.405, 7.82], "face": "(20-1)", "cells_in_the_ending": 1, "outer_planes_before_relaxing": "As₂, Nb at 0.8 Å, Nb at 1.9 Å, As₂ at 2.6 Å", "on_the_relaxed_bare_face": "each element's outermost atom lies at a depth of 0.0 Å for As and 0.8 Å for Nb", "bare_work_function_eV": 5.06}, "film": {"formula": "LaMg3", "space_group": "Fm-3m", "lattice_lengths_A": [7.47, 7.47, 7.47], "face": "(111)", "cells_in_the_ending": 1, "outer_planes_before_relaxing": "La, Mg at 1.1 Å, Mg at 2.2 Å", "on_the_relaxed_bare_face": "each element's outermost atom lies at a depth of 0.0 Å for La and 1.2 Å for Mg", "note": "The lattice lengths are the unstrained crystal's, and the bare levels the strained film's.", "bare_work_function_eV": 2.36}, "fit": "7 cells of LaMg₃(111) on 7 of NbAs₂(20-1), with [12-3] along [102], in 163.5 Å² and 210 atoms; the film is strained by −1.5% and −1.8% in the plane and +1.2% along its normal", "values": {"work_of_separation_J_per_m2": 2.69, "shortest_distance_across_A": 2.55, "contact_potential_eV": -2.7}, "standard_errors": {}, "definitions": {"work_of_separation_J_per_m2": "The energy to part the interface into two relaxed slabs, with the film still strained.", "shortest_distance_across_A": "The shortest distance between an atom of the substrate and one of the film.", "contact_potential_eV": "The film's work function less the substrate's, on the bare faces that join."}, "search": ["the learned potential PET-MAD, with D3's dispersion, relaxed 48 placings of 3 pairs of endings, and has a work of separation of 2.92 J/m² for this one", "NbAs₂ ends, before relaxing and in one cell of its face, in As₂, Nb at 0.8 Å, Nb at 1.9 Å, As₂ at 2.6 Å", "LaMg₃ ends, before relaxing and in one cell of its face, in La, Mg at 1.1 Å, Mg at 2.2 Å"], "other_endings": ["in the same DFT with LaMg₃ ending in Mg, La at 1.1 Å, Mg at 2.2 Å, which ranks 0.27 J/m² behind: contact potential −1.88 eV and work of separation 2.50 J/m², with a bare work function of 3.18 eV for LaMg₃ and Mg–As nearest across (its joined cell's furthest atom, of Mg, moved 2.67 Å; less sure, for a rearranged joined cell, a rearranged bare slab and a slab that may have changed form)", "in the same DFT with LaMg₃ ending in Mg, Mg at 1.1 Å, Mg at 2.2 Å, which ranks 0.89 J/m² behind: contact potential −2.19 eV and work of separation 1.80 J/m², with a bare work function of 2.87 eV for LaMg₃ and Mg–As nearest across (its joined cell's furthest atom, of Mg, moved 1.67 Å; less sure, for a rearranged joined cell)"], "bonding": "shortest distance across 2.55 Å (Mg–As, the film's atom first); contacts within 1.17 times their covalent radii and 0.7 Å of both atoms' shortest: Mg–As 8.0 per nm² at 2.55–3.02 Å, La–As 15.9 per nm² at 2.86–3.39 Å, La–Nb 3.7 per nm² at 3.18–3.61 Å, Mg–Nb 2.4 per nm² at 3.20–3.24 Å", "structure": {"cell_A": [[0.0, 13.717, 0.0], [-11.916, -6.859, 0.0], [0.0, 0.0, 40.32]], "symbols": "As As Nb Nb As As As As Nb Nb As As As As Nb Nb As As As As Nb Nb As As As As Nb Nb As As As As Nb Nb As As As As Nb Nb As As As As Nb Nb As As As As Nb Nb As As As As Nb Nb As As As As Nb Nb As As As As Nb Nb As As As As Nb Nb As As As As Nb Nb As As As As Nb Nb As As As As Nb Nb As As As As Nb Nb As As As As Nb Nb As As As As Nb Nb As As As As Nb Nb As As As As Nb Nb As As Mg Mg Mg La Mg Mg Mg La Mg Mg Mg La Mg Mg Mg La Mg Mg Mg La Mg Mg Mg La Mg Mg Mg La Mg Mg Mg La Mg Mg Mg La Mg Mg Mg La Mg Mg Mg La Mg Mg Mg La Mg Mg Mg La Mg Mg Mg La Mg Mg Mg La Mg Mg Mg La Mg Mg Mg La Mg Mg Mg La Mg Mg Mg La Mg Mg Mg La Mg Mg Mg La", "substrate_atoms": 126, "positions_from_the_learned_potential_A": [[-10.21, 6.19, 7.22], [-10.21, 2.37, 7.42], [-8.51, 4.29, 8.02], [-10.21, 0.28, 9.11], [-8.51, 2.24, 9.68], [-10.21, 5.13, 9.93], [-8.51, 6.85, 11.81], [-8.51, 2.92, 12.03], [-10.21, 4.88, 12.63], [-8.51, 0.85, 13.73], [-10.21, 2.81, 14.33], [-8.51, 5.71, 14.51], [-8.48, 0.48, 16.36], [-10.06, 3.46, 16.76], [-8.53, 5.62, 17.15], [-10.12, 1.2, 18.26], [-8.76, 0.93, 20.75], [-10.23, 6.45, 19.29], [-6.81, 6.19, 7.22], [-6.8, 2.37, 7.42], [-5.11, 4.29, 8.02], [-6.81, 0.28, 9.11], [-5.11, 2.24, 9.68], [-6.81, 5.13, 9.93], [-5.11, 6.85, 11.81], [-5.11, 2.92, 12.03], [-6.81, 4.88, 12.63], [-5.11, 0.85, 13.73], [-6.81, 2.81, 14.33], [-5.11, 5.73, 14.57], [-5.12, 0.53, 16.41], [-6.9, 3.46, 16.82], [-5.15, 5.45, 17.27], [-6.89, 1.21, 18.38], [-5.42, 2.87, 19.78], [-6.91, 6.35, 19.17], [-8.51, -0.67, 7.22], [-8.51, -4.48, 7.42], [-6.81, -2.57, 8.02], [-8.51, 7.13, 9.11], [-6.81, 9.1, 9.68], [-8.51, -1.72, 9.93], [-6.81, -0.01, 11.81], [-6.81, 9.77, 12.03], [-8.51, -1.98, 12.63], [-6.81, 7.7, 13.73], [-8.51, -4.05, 14.33], [-6.8, -1.16, 14.52], [-6.79, 7.49, 16.42], [-8.51, -3.41, 16.63], [-6.74, -1.49, 17.17], [-8.54, 8.37, 18.38], [-6.76, -3.49, 19.11], [-8.51, -0.84, 18.94], [-3.4, 6.19, 7.22], [-3.4, 2.37, 7.42], [-1.7, 4.29, 8.02], [-3.4, 0.28, 9.11], [-1.7, 2.24, 9.68], [-3.4, 5.13, 9.93], [-1.7, 6.85, 11.81], [-1.7, 2.92, 12.03], [-3.4, 4.88, 12.63], [-1.7, 0.85, 13.73], [-3.4, 2.81, 14.33], [-1.7, 5.72, 14.52], [-1.72, 0.51, 16.41], [-3.45, 3.51, 16.71], [-1.72, 5.49, 17.18], [-3.47, 1.42, 18.29], [-1.77, 2.61, 20.02], [-3.35, 6.31, 19.1], [-5.1, -0.67, 7.22], [-5.1, 9.23, 7.42], [-3.4, 11.15, 8.02], [-5.11, 7.13, 9.11], [-3.4, 9.1, 9.68], [-5.1, -1.72, 9.93], [-3.4, -0.01, 11.81], [-3.4, 9.77, 12.03], [-5.11, -1.98, 12.63], [-3.4, 7.7, 13.73], [-5.11, 9.66, 14.33], [-3.41, -1.14, 14.56], [-3.4, 7.42, 16.4], [-5.04, 10.3, 16.64], [-3.37, -1.45, 17.26], [-5.08, 8.25, 18.33], [-3.34, 10.17, 19.1], [-5.09, -0.58, 19.13], [-11.91, -0.67, 7.22], [-11.91, -4.48, 7.42], [-10.21, -2.57, 8.02], [-11.91, -6.58, 9.11], [-10.21, -4.62, 9.68], [-11.91, -1.72, 9.93], [-10.21, -0.01, 11.81], [-10.21, -3.94, 12.03], [-11.92, -1.98, 12.63], [-10.21, 7.7, 13.73], [-0.0, 2.81, 14.33], [-10.22, -1.16, 14.52], [-10.26, 7.46, 16.43], [-0.14, 3.47, 16.65], [-10.27, -1.51, 17.16], [-0.08, 1.42, 18.25], [-10.3, -3.46, 19.1], [-11.9, -0.58, 19.08], [-1.7, -0.67, 7.22], [-1.7, 9.23, 7.42], [-11.92, 4.29, 8.02], [-1.7, 7.13, 9.11], [-0.0, 9.1, 9.68], [-1.7, 11.99, 9.93], [-11.92, 6.85, 11.81], [-11.92, 2.92, 12.03], [-1.7, 11.73, 12.63], [-0.0, 7.7, 13.73], [-1.7, 9.66, 14.33], [-11.9, 5.73, 14.6], [-11.91, 0.55, 16.38], [-1.64, 10.33, 16.66], [-11.88, 5.4, 17.38], [-1.62, 8.28, 18.32], [-11.61, 3.12, 19.23], [-1.76, -0.37, 19.2], [-1.01, -0.01, 33.1], [-10.09, 5.87, 31.84], [-0.44, 10.77, 31.6], [-1.01, -0.02, 30.01], [-10.09, 5.87, 28.76], [-0.45, 10.77, 27.8], [-1.02, -0.01, 26.75], [-10.05, 5.89, 25.56], [-0.37, 10.75, 24.4], [-1.01, 0.03, 23.71], [-10.08, 5.64, 22.32], [-1.36, 11.23, 21.13], [-4.42, 3.91, 33.1], [-1.58, 2.93, 31.84], [-3.85, 0.97, 31.6], [-4.42, 3.9, 30.01], [-1.58, 2.93, 28.76], [-3.86, 0.97, 27.8], [-4.42, 3.91, 26.75], [-1.59, 3.04, 25.68], [-3.8, 0.96, 24.75], [-4.43, 3.69, 23.89], [-1.81, 3.01, 22.63], [-3.81, 0.76, 21.46], [-11.23, -1.97, 33.1], [-8.39, -2.95, 31.84], [-10.66, -4.91, 31.6], [-11.23, -1.98, 30.01], [-8.39, -2.95, 28.76], [-10.67, -4.91, 27.8], [-11.23, -1.97, 26.75], [-8.34, -2.88, 25.46], [-10.72, -4.84, 24.58], [-11.3, -2.04, 23.55], [-1.54, 5.12, 20.68], [-11.03, -5.14, 21.33], [-7.82, 7.82, 33.1], [-4.98, 6.85, 31.84], [-7.25, 4.89, 31.6], [-7.82, 7.82, 30.01], [-4.99, 6.85, 28.76], [-7.26, 4.89, 27.8], [-7.83, 7.83, 26.75], [-5.01, 6.86, 25.41], [-7.3, 4.86, 23.91], [-8.06, 7.84, 23.58], [-6.79, 8.34, 20.97], [-8.64, 3.8, 19.77], [-2.71, 8.8, 33.1], [-11.79, 0.97, 31.84], [-2.15, 5.87, 31.6], [-2.72, 8.8, 30.01], [-11.79, 0.97, 28.76], [-2.15, 5.87, 27.8], [-2.72, 8.81, 26.75], [-11.81, 0.89, 25.52], [-2.22, 5.9, 23.66], [-2.62, 8.86, 23.69], [-3.38, 8.27, 20.98], [-5.08, 5.34, 21.24], [-9.52, 2.93, 33.1], [-6.68, 1.95, 31.84], [-8.96, -0.01, 31.6], [-9.53, 2.92, 30.01], [-6.69, 1.95, 28.76], [-8.96, -0.01, 27.8], [-9.53, 2.93, 26.75], [-6.75, 1.94, 25.53], [-8.99, 0.06, 23.87], [-9.54, 2.95, 23.58], [-6.76, 2.12, 22.18], [-11.62, 1.02, 21.56], [-6.12, -0.99, 33.1], [-3.28, 11.75, 31.84], [-5.55, 9.79, 31.6], [-6.12, -1.0, 30.01], [-3.28, 11.75, 28.76], [-5.56, 9.79, 27.8], [-6.12, -0.99, 26.75], [-3.37, 11.63, 25.34], [-5.64, 9.7, 23.61], [-6.08, -0.87, 23.62], [-4.97, -2.62, 21.02], [-8.46, -2.35, 21.41]], "relaxed_positions_A": [[-10.21, 6.19, 7.22], [-10.21, 2.37, 7.42], [-8.51, 4.29, 8.02], [-10.21, 0.28, 9.11], [-8.51, 2.24, 9.68], [-10.21, 5.13, 9.93], [-8.51, 6.85, 11.81], [-8.51, 2.92, 12.03], [-10.21, 4.88, 12.63], [-8.51, 0.85, 13.73], [-10.21, 2.81, 14.33], [-8.51, 5.74, 14.53], [-8.49, 0.52, 16.4], [-10.09, 3.5, 16.8], [-8.54, 5.64, 17.18], [-10.13, 1.24, 18.31], [-8.79, 1.04, 20.85], [-10.25, 6.46, 19.31], [-6.81, 6.19, 7.22], [-6.8, 2.37, 7.42], [-5.11, 4.29, 8.02], [-6.81, 0.28, 9.11], [-5.11, 2.24, 9.68], [-6.81, 5.13, 9.93], [-5.11, 6.85, 11.81], [-5.11, 2.92, 12.03], [-6.81, 4.88, 12.63], [-5.11, 0.85, 13.73], [-6.81, 2.81, 14.33], [-5.11, 5.75, 14.58], [-5.11, 0.53, 16.43], [-6.95, 3.5, 16.84], [-5.14, 5.44, 17.33], [-6.87, 1.26, 18.4], [-5.4, 2.99, 19.71], [-6.91, 6.39, 19.22], [-8.51, -0.67, 7.22], [-8.51, -4.48, 7.42], [-6.81, -2.57, 8.02], [-8.51, 7.13, 9.11], [-6.81, 9.1, 9.68], [-8.51, -1.72, 9.93], [-6.81, -0.01, 11.81], [-6.81, 9.77, 12.03], [-8.51, -1.98, 12.63], [-6.81, 7.7, 13.73], [-8.51, -4.05, 14.33], [-6.79, -1.13, 14.53], [-6.77, 7.48, 16.43], [-8.48, -3.36, 16.63], [-6.72, -1.47, 17.22], [-8.55, 8.38, 18.35], [-6.78, -3.55, 19.16], [-8.48, -0.76, 19.0], [-3.4, 6.19, 7.22], [-3.4, 2.37, 7.42], [-1.7, 4.29, 8.02], [-3.4, 0.28, 9.11], [-1.7, 2.24, 9.68], [-3.4, 5.13, 9.93], [-1.7, 6.85, 11.81], [-1.7, 2.92, 12.03], [-3.4, 4.88, 12.63], [-1.7, 0.85, 13.73], [-3.4, 2.81, 14.33], [-1.7, 5.76, 14.56], [-1.72, 0.56, 16.42], [-3.46, 3.54, 16.69], [-1.73, 5.44, 17.28], [-3.45, 1.47, 18.3], [-1.76, 2.78, 19.99], [-3.37, 6.34, 19.18], [-5.1, -0.67, 7.22], [-5.1, 9.23, 7.42], [-3.4, 11.15, 8.02], [-5.11, 7.13, 9.11], [-3.4, 9.1, 9.68], [-5.1, -1.72, 9.93], [-3.4, -0.01, 11.81], [-3.4, 9.77, 12.03], [-5.11, -1.98, 12.63], [-3.4, 7.7, 13.73], [-5.11, 9.66, 14.33], [-3.4, -1.11, 14.56], [-3.4, 7.39, 16.42], [-5.02, 10.33, 16.66], [-3.37, -1.4, 17.3], [-5.07, 8.27, 18.34], [-3.31, 10.16, 19.1], [-5.07, -0.56, 19.17], [-11.91, -0.67, 7.22], [-11.91, -4.48, 7.42], [-10.21, -2.57, 8.02], [-11.91, -6.58, 9.11], [-10.21, -4.62, 9.68], [-11.91, -1.72, 9.93], [-10.21, -0.01, 11.81], [-10.21, -3.94, 12.03], [-11.92, -1.98, 12.63], [-10.21, 7.7, 13.73], [0.0, 2.81, 14.33], [-10.21, -1.13, 14.53], [-10.28, 7.47, 16.43], [-0.08, 3.51, 16.65], [-10.25, -1.49, 17.22], [-0.07, 1.46, 18.27], [-10.27, -3.52, 19.15], [-11.88, -0.57, 19.15], [-1.7, -0.67, 7.22], [-1.7, 9.23, 7.42], [-11.92, 4.29, 8.02], [-1.7, 7.13, 9.11], [-0.0, 9.1, 9.68], [-1.7, 11.99, 9.93], [-11.92, 6.85, 11.81], [-11.92, 2.92, 12.03], [-1.7, 11.73, 12.63], [0.0, 7.7, 13.73], [-1.7, 9.66, 14.33], [-11.91, 5.75, 14.59], [-11.92, 0.5, 16.41], [-1.64, 10.35, 16.68], [-11.88, 5.44, 17.38], [-1.63, 8.28, 18.31], [-11.68, 3.16, 19.19], [-1.74, -0.32, 19.26], [-1.02, -0.03, 33.21], [-10.1, 5.85, 31.95], [-0.45, 10.75, 31.71], [-1.02, -0.03, 30.12], [-10.1, 5.85, 28.87], [-0.46, 10.76, 27.91], [-1.03, -0.02, 26.86], [-10.08, 5.88, 25.67], [-0.37, 10.75, 24.44], [-1.05, 0.02, 23.81], [-10.09, 5.58, 22.4], [-1.4, 11.25, 21.18], [-4.43, 3.89, 33.21], [-1.59, 2.91, 31.95], [-3.86, 0.95, 31.71], [-4.43, 3.89, 30.12], [-1.59, 2.91, 28.87], [-3.87, 0.96, 27.91], [-4.43, 3.89, 26.86], [-1.61, 2.98, 25.77], [-3.83, 0.93, 24.71], [-4.43, 3.71, 23.98], [-1.82, 3.03, 22.68], [-3.76, 0.82, 21.42], [-11.23, -1.99, 33.21], [-8.4, -2.96, 31.95], [-10.67, -4.92, 31.71], [-11.24, -1.99, 30.12], [-8.4, -2.96, 28.87], [-10.68, -4.92, 27.91], [-11.24, -1.98, 26.86], [-8.37, -2.87, 25.52], [-10.74, -4.86, 24.59], [-11.31, -2.02, 23.65], [-1.54, 5.23, 20.86], [-11.13, -5.22, 21.35], [-7.83, 7.81, 33.21], [-4.99, 6.83, 31.95], [-7.26, 4.87, 31.71], [-7.83, 7.81, 30.12], [-5.0, 6.83, 28.87], [-7.27, 4.88, 27.91], [-7.84, 7.81, 26.86], [-5.02, 6.86, 25.51], [-7.3, 4.87, 24.07], [-8.05, 7.81, 23.67], [-6.79, 8.34, 21.06], [-8.61, 3.81, 19.78], [-2.72, 8.79, 33.21], [-11.8, 0.95, 31.95], [-2.16, 5.85, 31.71], [-2.73, 8.79, 30.12], [-11.8, 0.96, 28.87], [-2.16, 5.86, 27.91], [-2.73, 8.79, 26.86], [-11.79, 0.92, 25.62], [-2.22, 5.89, 23.84], [-2.63, 8.85, 23.79], [-3.38, 8.3, 21.05], [-5.11, 5.36, 21.34], [-9.53, 2.91, 33.21], [-6.69, 1.93, 31.95], [-8.97, -0.03, 31.71], [-9.54, 2.91, 30.12], [-6.7, 1.93, 28.87], [-8.97, -0.02, 27.91], [-9.54, 2.91, 26.86], [-6.75, 1.91, 25.62], [-9.01, 0.04, 23.85], [-9.52, 2.92, 23.65], [-6.75, 2.09, 22.26], [-11.66, 1.14, 21.58], [-6.13, -1.01, 33.21], [-3.29, 11.73, 31.95], [-5.56, 9.77, 31.71], [-6.13, -1.01, 30.12], [-3.29, 11.73, 28.87], [-5.57, 9.78, 27.91], [-6.13, -1.0, 26.86], [-3.33, 11.64, 25.56], [-5.62, 9.73, 23.7], [-6.09, -0.9, 23.68], [-4.99, -2.62, 21.01], [-8.54, -2.34, 21.39]], "largest_force_eV_per_A": 0.029}, "notes_on_the_results": {"warnings": ["NbAs₂ has few states at its Fermi level, which its faces, strain or doping can therefore move, and it's calculated without spin–orbit coupling.", "The joined cell has rearranged, moving an atom of As in NbAs₂ by 3.0 Å and an atom of Mg in LaMg₃ by 5.5 Å, and another search could end elsewhere.", "In the joined cell, through much of the slab of LaMg₃, some distances between neighbours have changed by about 0.4 Å beyond any strain, so it may no longer have the structure that is named."]}, "run_times": ["structure search with the learned potential PET-MAD and D3 (210 atoms): 387 s on 16 vCPUs (Intel Xeon).", "r²SCAN+rVV10 relaxation of a slab in our DFT code, 7 runs (84 to 210 atoms): 146 to 1,814 s each on 16 vCPUs (AMD EPYC, Intel Xeon).", "r²SCAN+rVV10 single point of a slab in our DFT code, 3 runs (210 atoms): 536 to 735 s each on 60 vCPUs (Intel Xeon).", "r²SCAN+rVV10 single point of a slab in our DFT code, 4 runs (84 to 126 atoms): 191 to 380 s each on 16 vCPUs (AMD EPYC, Intel Xeon)."]}